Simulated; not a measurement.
{"formula": "Fr2Rb3AtO6", "space_group": "C2/m", "property": "spin–orbit splittings at the band edges", "method": {"name": "r²SCAN with spin–orbit coupling", "program": "dft", "known_error": "In our tests on 11 semiconductors with no atom heavier than tellurium, r²SCAN's split-off energies were typically 5% under the measured ones (in Carrier and Wei, arXiv:cond-mat/0403409), while its gaps are usually too narrow, and its spin splittings have had only one test against measurement (Sakano et al., arXiv:1205.3005)."}, "notes": ["The bands, and so the gap, were made self-consistent with spin–orbit coupling, with no atom moved.", "The crystal has an inversion, which with time reversal keeps every level twofold, so no band's spins are split.", "Coordinates of k are in the reciprocal axes of the conventional cell.", "The remaining notes are on the crystal's structure and ground state.", "Nearly all the compounds of At and Fr from which the hull is built are copies of like elements' compounds, so a missing competing phase is likelier than usual.", "Spin–orbit coupling, left out unless a result names it, is strong in At. In our r²SCAN tests it raised four astatides' formation energies by 0.2 eV per At atom, lowered KAtF₄'s by as much, and narrowed the astatides' gaps by up to 0.9 eV.", "The gap in r²SCAN is typically 20 to 30% too narrow, by our tests."], "structure": {"cell": {"a": 6.938, "b": 11.907, "c": 6.97, "beta": 112.59}, "sites": [["Fr", "4g", 0, 0.3229, 0], ["Rb", "2a", 0, 0, 0], ["Rb", "4h", 0, 0.1653, 0.5], ["At", "2d", 0, 0.5, 0.5], ["O", "4i", 0.3307, 0, 0.681], ["O", "8j", 0.1895, 0.3799, 0.6829]], "relaxed_in": "r²SCAN", "starting_structure": "a guess, made by putting other elements into another crystal's structure, with its cell estimated from like compounds, by learned potentials and a fit to DFT's volumes"}, "values": {"r²SCAN_gap_without_the_coupling_eV": 1.45, "r²SCAN_gap_with_the_coupling_eV": 1.49, "valence_top_at": "near k = (0.12, 0, 0.34)", "conduction_bottom_at": "Γ", "valence_spin_splitting_meV": 0, "valence_spin_splitting_coefficient_α_eV_Å": 0, "conduction_spin_splitting_meV": 0, "conduction_spin_splitting_coefficient_α_eV_Å": 0}, "ground_state": {"method": "r²SCAN", "program": "dft", "energy_above_hull_meV_per_atom": 0, "magnetic_order": "none"}, "notes_on_the_results": {"notes": ["Without the coupling, neither edge is a threefold level that lies clear of the other bands, so no split-off energy is given."]}, "run_times": {"this_property": ["r²SCAN+SOC single point with band energies (12 atoms, 32 k-points, with a search for the band edges over many further k-points): 2.7 min on 16 vCPUs (AMD EPYC)."]}}